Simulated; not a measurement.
{"material": "amorphous Sb₃₀Se₇₀", "family": "infrared chalcogenide glasses", "design": {"base": "Se", "second": "Sb", "second_percent": 30, "third": null, "third_percent": 0, "fourth": null, "fourth_percent": 0}, "nominal_atomic_percent": {"Sb": 30.0, "Se": 70.0}, "method": "One cell of this glass. A learned potential (a NEP) made a melt of about 100 atoms at 1400 K. The DFT code then cooled it on r²SCAN+rVV10's own forces, from 1200 to 300 K at 14 K/ps under 0.3 GPa, at Γ, with large-core PAW datasets, a cutoff of 300 eV, a smearing of 0.15 eV, steps of 10 fs and a loose convergence of the electrons. It then relaxed the atoms and the volume at 0 K, with its usual datasets. One cell's values scatter about the glass's. The load was chosen to bring six trial glasses near their measured densities when a learned potential cooled them. So fast a quench leaves more disorder than a real glass has, and the composition may really crystallise or unmix. The DFT code calculated the cells in r²SCAN+rVV10 at Γ, without spin. A cell counts as relaxed if no force is over 0.15 eV/Å. A learned potential proposes how the ions follow a strain or a field, and directions in which it slides are pinned. That can leave one cell's modulus a fifth too high. The moduli are Voigt's averages, an upper bound. Neighbours are counted within 0.4 Å of the sum of their covalent radii but not across four-membered rings, and their means are over the atoms. The mean bond length averages each kind of bond's median. The formation energy is from the elements' crystals, in the same build and at the same cutoff but on their own k-meshes, with no correction. The electrons' responses are plain r²SCAN's. ε∞ and the Born charges are by perturbation theory, on a shifted 2×2×2 mesh. The spectrum is the DFT code's, of independent electrons on a 2×2×2 mesh, with the empty bands raised by HSE06's shift. Tauc's line is fitted where α is 100,000 to 400,000 per cm. The index is at 1550 nm, from that spectrum alone. The index leaves out the defects' absorption, below the Tauc gap or under 0.25 eV in r²SCAN. From that cut up to the foot of the range of Tauc's fit, or to 0.2 eV above the cut if that is higher, ε₂ is capped by a curve of Tauc's form, (1 − cut/E)², which is scaled to meet the spectrum there, so that ε₂ falls to zero with no step. That shape is a choice. The cut, and the share of ε₂ that the cap keeps, are the whole glass's. A nearly gapless cell's index can be a fifth from the others'. In plain r²SCAN this cell's gap is 1.16 eV at Γ, but 1.08 eV on the spectrum's mesh, so a gap at Γ overstates its band gap.", "check_against_measurements": "None of these values has been checked against measurements.", "atoms_in_the_cell": {"Sb": 30, "Se": 70}, "density_g_per_cm3": 4.814, "youngs_modulus_gpa": null, "mean_coordination": 2.4, "mean_bond_length_angstrom": 2.567, "formation_energy_ev_per_atom": -0.106, "static_dielectric_constant": 17.513, "refractive_index": 2.992, "tauc_gap_ev": 1.379, "bulk_modulus_gpa": null, "shear_modulus_gpa": null, "electronic_dielectric_constant": 8.918, "hse06_gap_between_levels_at_gamma_ev": 1.593, "failures": [], "structure_relaxed_by_dft": {"cubic_cell_side_angstrom": 14.685, "positions_angstrom": {"Sb": [[6.856, 6.766, 1.436], [13.466, 13.396, 8.606], [2.932, 0.226, 8.186], [11.959, 14.34, 11.704], [8.086, 3.445, 14.032], [4.159, 6.803, 13.012], [0.33, 1.182, 10.734], [8.563, 0.847, 6.277], [2.87, 11.144, 7.073], [1.86, 8.925, 10.66], [12.964, 5.286, 11.12], [5.14, 0.93, 1.945], [8.217, 8.147, 10.783], [2.97, 9.902, 1.067], [0.559, 6.241, 6.051], [6.207, 12.896, 8.324], [2.967, 3.058, 5.601], [0.014, 3.441, 13.956], [9.767, 4.137, 9.278], [11.273, 1.623, 1.192], [6.566, 4.062, 4.232], [3.321, 5.629, 9.052], [9.981, 8.343, 2.622], [8.989, 13.361, 13.781], [12.585, 14.003, 5.138], [7.082, 9.825, 4.613], [3.484, 8.168, 4.615], [2.668, 13.631, 0.054], [11.14, 10.797, 11.402], [1.481, 6.389, 1.644]], "Se": [[10.411, 5.032, 11.624], [13.55, 11.617, 10.516], [4.5, 1.704, 14.149], [11.437, 12.325, 13.65], [1.023, 4.271, 4.413], [5.962, 7.19, 5.704], [3.895, 6.531, 2.619], [4.437, 8.517, 11.047], [9.963, 0.95, 12.959], [7.87, 9.85, 2.131], [4.055, 3.029, 3.013], [13.304, 11.89, 6.509], [2.245, 4.277, 0.303], [4.904, 11.198, 12.908], [4.528, 13.764, 6.487], [5.995, 4.503, 0.4], [7.679, 12.293, 5.218], [10.892, 12.26, 3.074], [14.235, 0.029, 12.945], [1.221, 11.474, 0.016], [6.39, 5.054, 11.13], [4.59, 3.756, 10.404], [11.659, 5.916, 4.628], [13.604, 7.188, 4.175], [3.576, 12.436, 11.464], [5.018, 12.498, 0.233], [6.038, 8.223, 14.12], [1.669, 3.936, 8.034], [8.337, 10.338, 12.458], [14.537, 13.152, 3.646], [11.491, 6.647, 6.853], [12.959, 7.874, 10.454], [4.94, 14.083, 10.395], [12.391, 8.799, 12.563], [11.63, 9.335, 0.918], [3.104, 14.123, 2.584], [5.042, 5.016, 6.178], [10.107, 2.846, 5.673], [9.394, 6.592, 0.802], [12.67, 10.995, 2.257], [7.553, 5.589, 9.124], [12.627, 1.971, 10.237], [1.471, 3.189, 11.827], [13.444, 5.734, 13.618], [6.651, 1.327, 13.303], [12.48, 2.324, 3.429], [1.56, 0.553, 5.806], [14.095, 1.166, 6.502], [6.5, 1.549, 4.883], [9.845, 11.685, 6.049], [8.968, 2.672, 1.717], [14.188, 14.353, 1.631], [7.119, 1.895, 8.169], [4.661, 10.437, 4.022], [1.433, 9.34, 3.088], [14.586, 1.841, 2.412], [8.507, 1.992, 10.078], [10.304, 8.585, 9.296], [5.06, 10.584, 8.38], [1.941, 7.972, 14.172], [1.53, 6.349, 10.839], [9.897, 14.214, 2.002], [8.026, 9.354, 8.55], [1.723, 12.704, 8.837], [8.273, 12.433, 11.344], [1.741, 8.973, 8.074], [13.325, 5.373, 7.619], [8.69, 4.7, 5.84], [10.876, 14.234, 8.493], [9.755, 12.16, 8.354]]}}, "notes_on_the_results": {"why_null": "Values of youngs_modulus_gpa, bulk_modulus_gpa and shear_modulus_gpa that aren't known to be sound are left out."}, "run_times": ["melt and quench on a learned NEP in LAMMPS, and an anneal on PET-MAD-S 1.6, of which only 4 hot melts are used here, 6 runs (100 atoms): 707 to 848 s each on 4 vCPUs (AMD EPYC, Intel Xeon).", "r²SCAN+rVV10 dynamics in the DFT code, for one of a quench's four stages, 16 runs (100 atoms): 2,454 to 7,213 s each on 16 vCPUs (AMD EPYC, Intel Xeon).", "r²SCAN+rVV10 relaxation, 4 runs (100 atoms): 221 to 397 s each on 8 vCPUs (AMD EPYC, Intel Xeon).", "r²SCAN+rVV10 elastic constants in the DFT code, with the ions' moves proposed by the learned potential PET-MAD-S 1.6, 3 runs (100 atoms): 331 to 672 s each on 16 vCPUs (AMD EPYC, Intel Xeon).", "r²SCAN optical spectrum and HSE06 levels in the DFT code, 4 runs (100 atoms): 197 to 594 s each on 16 vCPUs (Intel Xeon).", "elastic constants in the DFT code, with no result: 286 s on 16 vCPUs (AMD EPYC).", "r²SCAN response to a field in the DFT code, 4 runs (100 atoms): 427 to 2,015 s each on 16 vCPUs (AMD EPYC, Intel Xeon).", "r²SCAN+rVV10 force constants in the DFT code, along moves proposed by the learned potential PET-MAD-S 1.6, 4 runs (100 atoms): 159 to 398 s each on 16 vCPUs (AMD EPYC, Intel Xeon)."]}